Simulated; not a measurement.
{"property": "capture of carriers at a defect's level", "host": "monoclinic HfO₂", "formula": "HfO2", "space_group": "P2_1/c", "defect": "Sr on a site of Hf next to Y on a site of Hf", "symbol": "Sr_Hf–Y_Hf", "level": "(-1/-2)", "method": "Every value is calculated by DFT, and not measured, in our plane-wave PAW DFT code. Each is under its method's name: the screened hybrid HSE06; DD-r²SCAN, which is r²SCAN with a share of 1/ε∞ = 0.22 of unscreened exact exchange; the middle-range hybrid HISS; or plain r²SCAN, whose gap is too narrow. The cell has 144 sites, on r²SCAN's lattice, with one mean-value k-point and smooth cutoffs centred on 510 eV (HSE06 and HISS) and 540 eV (DD-r²SCAN and r²SCAN). Each charge's start came from a search of many sites, shapes and spins in r²SCAN and HSE06, on an earlier build. HSE06 relaxed those starts. To find two states that a downhill path joins, one charge's structure is then given the other charge and relaxed. Each method relaxed both states at those spins, and followed each along the line through the minima, with closed shells kept unpolarised. Lower electronic states were searched for at both minima's structures, and not at the other points. The points take a looser SCF tolerance than the default, which moved a test's energy by under 0.2 meV. Where the carrier leaves its orbital on the defect, the difference of the two curves is extended as a straight line. Levels have Kumagai and Oba's correction (Phys. Rev. B 89, 195205), and count from that method's own band edges. The ions beyond the cell are added, as a second vibration that a point charge displaces, to the relaxation energies, Huang–Rhys factors, light, barriers and cross-sections. Cross-sections follow Alkauskas, Yan and Van de Walle (Phys. Rev. B 90, 075202), on each method's anharmonic curves. All take HSE06's electron–phonon coupling with the bands within 26 meV of the edge, uncorrected for the cell's charge, and a point charge's Sommerfeld factor at HSE06's harmonic mean mass. That analysis is by our own code. There is no spin–orbit coupling, dispersion term, vibrational entropy or narrowing of the gap by vibrations.", "lab_check": {"result": "This kind missed most of the marks that were set before it was compared with measurements. Only its levels passed. The figures are HSE06's, mostly for Si, Ge and GaN, and no gate oxide or silicon nitride was checked.", "levels": "Passed in HSE06 and DD-r²SCAN, and missed in the other two. 55 of 57 were found, and missed by 0.13 eV on average (10% of the gap), and by up to 0.67. DD-r²SCAN's missed by 0.13, HISS's by 0.18 and r²SCAN's by 0.28. Differences within a host missed by 0.14 eV, which is 90% of their mean size, though those over 0.2 eV had the right sign in 93% of pairs. The only three in oxides (Ga₂O₃ and ZnO) were all about 0.4 eV too shallow (34 to 71% of their depth). HSE06's gaps of GaN and AlN are 8% too narrow, and the other hybrids' 5 to 16% too wide. Oxides' gaps may be further off.", "relaxation_energies": "Missed. 20 were too large by 0.17 eV on average (53% of the measured mean), as an offset and not a factor, and the other hybrids' were larger still. In GaN about 0.07 eV of that comes from how the measured ones are defined. Changes within a host were good to 28%, and those over 0.1 eV had the right sign in 96% of pairs. Ten phonon energies were 37% too low, largely as they leave out the ions beyond the cell.", "light": "Missed. All 16 energies were too low, by 0.45 eV on average (17%; DD-r²SCAN's missed by 12% and HISS's by 11%) and by up to 1.3 in ZnO, though changes over 0.2 eV within a host all had the right sign. Ten widths in GaN were within 11% on average, but their order was unreliable.", "cross_sections": "Missed badly. 30 of 44 got a value. The 16 that release under three times their relaxation energy were off by a median factor of 10, and by up to 10⁵. The other 14 were off by a median factor of about 6,000, and by up to 10¹⁰ or more, nearly all too low, as were all 7 at attractive centres.", "barriers": "Missed. The cross-sections' own had a value for only 11, which missed by 0.02 eV on average, or as much as their size. Of the 16 classical barriers on the curves, 8 were under 0.1 eV, and the rest were 0.12 to 2.3 eV. So a high barrier or a small cross-section here doesn't show that the real capture is slow."}, "known_error": "A random sample, of 69 levels of 25 defects, was repeated in HSE06 in a cell about twice as large, at one k-point. In gaps over 2 eV the levels moved by 0.3% of the gap on average, the relaxation energies by 1.5% of their mean and the barriers by 5% of theirs. In narrower gaps those were 1.3%, 7% and 27%, the last mostly in a few cases. Cross-sections typically moved under twofold, but at worst by over 10⁵ (in Ge). By the later, fuller set of those repeats, about one in nine distances between the minima, and one in seven Huang–Rhys factors, moved by 10% or more. Searching 26 crossings in all coordinates changed their barriers by about 20% of their mean, and lowered 5 by over 0.1 eV. In a small cell, VASP's HSE06 repeated 172 sums of the two relaxation energies to 0.3% of their mean in the wider gaps, and to 0.5% in the narrower. In one more it ended in another electronic state, and was 55% higher. A barrier that rests on an extended curve is rough. Searching 61 defects again, with three times the random moves, found a lower state at 7 of their 183 stable charges (4%).", "definitions": "Q is the mass-weighted distance along the straight line from the higher charge's minimum (x = 0) to the lower's (x = 1). A charge's relaxation energy is its energy at the other's structure above its own minimum. Its phonon energy is from the cell's curvature along Q about that minimum, and its Huang–Rhys factor counts the phonons in its relaxation. A barrier on the curves is the least classical energy at which the two states meet, with the carrier at its band's edge. Tunnelling or a crossing off the line can make a real activation energy far lower, and a repulsive centre's field adds to it. Marcus's is (released − λ)²/4λ, for the mean relaxation energy λ, where the two are within twofold. A capture is inverted if it releases more than the final charge's relaxation energy. Light's energies are vertical ones, between the level and that band's edge. They're given where they lie in the gap and both charges keep the carrier on the defect, and don't show that it glows. A width is at half height, for a Gaussian. It takes one vibration along the line for all those in the cell, and so is narrower than they would give wherever soft and stiff ones both take part. A cross-section is for direct capture by many phonons alone, into one final structure, and is the coefficient over √(3kT/m), with the density-of-states mass. It leaves out capture through excited or hydrogen-like states, other vibrations, Auger capture and light, so a real one can be far larger. The carrier is taken to be in its band, though many oxides trap holes by themselves. A host's atom between the sites, with an empty site beside it, has sometimes just swung aside by about 1 Å, with its bonds whole. A small v is a vacancy.", "notes_with_values_in_HSE06_unless_they_name_another_method": ["In this host HSE06 traps a hole with no defect, about 0.11 eV from its band's edge. So a defect binds one only by as much as its level is deeper than that.", "Some of these results are doubtful; see the notes after them."], "band_gap_eV": {"HSE06": 5.72, "DD-r²SCAN": 6.58, "HISS": 6.58, "r²SCAN": 4.59}, "level_above_valence_band_eV": {"HSE06": 1.32, "DD-r²SCAN": 1.6, "HISS": 1.89, "r²SCAN": 0.31}, "distance_between_the_minima_u½Å": {"HSE06": 5.0, "DD-r²SCAN": 5.02, "HISS": 5.16, "r²SCAN": 5.16}, "longest_move_of_an_atom_Å": {"HSE06": 0.52, "DD-r²SCAN": 0.53, "HISS": 0.57, "r²SCAN": 0.51}, "part_of_each_relaxation_energy_from_ions_beyond_the_cell_eV": 0.28, "states": [{"charge": -1, "net_spin_μB": 0, "structure_in_HSE06": "One O lies between the sites, with 1 O at 1.46 Å, 3 Hf at 2.07 to 2.85 Å and 1 Sr at 2.74 Å. One Sr lies 0.30 Å from a 7-fold site of Hf, with 7 O at 2.26 to 2.74 Å. One Y lies on a 7-fold site of Hf, with 7 O at 2.16 to 2.38 Å. A 3-fold site of O is empty, 1.01 Å from the O, 1.77 Å from the Sr and 3.72 Å from the Y.", "relaxation_is_a_rough_one_from_an_extended_curve_in": "DD-r²SCAN", "relaxation_energy_eV": {"HSE06": 2.02, "DD-r²SCAN": 2.4, "HISS": 2.78, "r²SCAN": 0.81}, "phonon_energy_meV": {"HSE06": 44, "DD-r²SCAN": 43, "HISS": 46, "r²SCAN": 38}, "Huang_Rhys_factor": {"HSE06": 43.0, "DD-r²SCAN": 52.0, "HISS": 58.0, "r²SCAN": 17.0}}, {"charge": -2, "net_spin_μB": 1, "structure_in_HSE06": "One Sr lies on a 7-fold site of Hf, with 7 O at 2.27 to 2.48 Å. One Y lies on a 7-fold site of Hf, with 7 O at 2.16 to 2.38 Å. Those two atoms are 3.95 Å apart.", "relaxation_energy_eV": {"HSE06": 4.29, "DD-r²SCAN": 4.4, "HISS": 4.72, "r²SCAN": 3.93}, "phonon_energy_meV": {"HSE06": 30, "DD-r²SCAN": 30, "HISS": 30, "r²SCAN": 26}, "Huang_Rhys_factor": {"HSE06": 140.0, "DD-r²SCAN": 140.0, "HISS": 150.0, "r²SCAN": 140.0}}], "electron_capture": {"reaction": "Sr_Hf–Y_Hf(-1) + e⁻ → Sr_Hf–Y_Hf(-2)", "centre": "repulsive", "energy_released_eV": {"HSE06": 4.4, "DD-r²SCAN": 4.98, "HISS": 4.69, "r²SCAN": 4.27}, "barrier_rests_on_an_extended_curve_in": "DD-r²SCAN and r²SCAN", "barrier_on_the_curves_eV": {"HSE06": 0.0, "DD-r²SCAN": 0.02, "HISS": 0.0, "r²SCAN": 0.01}, "Marcus's_barrier_eV": {"DD-r²SCAN": 0.18, "HISS": 0.06}, "emitted_light_eV": {"HSE06": 0.11, "DD-r²SCAN": 0.58, "r²SCAN": 0.34}, "no_cross_section": "No usable electron–phonon coupling was obtained."}, "hole_capture": {"reaction": "Sr_Hf–Y_Hf(-2) + h⁺ → Sr_Hf–Y_Hf(-1)", "centre": "attractive", "energy_released_eV": {"HSE06": 1.32, "DD-r²SCAN": 1.6, "HISS": 1.89, "r²SCAN": 0.31}, "barrier_rests_on_an_extended_curve_in": "r²SCAN", "Marcus's_barrier_eV": {"DD-r²SCAN": 0.24, "HISS": 0.23}, "absorbed_light_that_frees_the_carrier_eV": {"HSE06": 5.61, "DD-r²SCAN": 6.0, "r²SCAN": 4.24}, "doubts_on_the_cross_section": "The coupling along the line is very weak, as it is where symmetry forbids it, so other vibrations, or a band just past the edge, may carry the capture. An attractive centre often captures much faster through its hydrogen-like states.", "direct_multiphonon_cross_section_at_300_K_cm²": {"HSE06": 3.5e-19, "DD-r²SCAN": 6e-18, "HISS": 9.9e-19, "r²SCAN": 4e-20}, "its_range_among_the_hybrids_in_decades": 1.2, "in_HSE06": {"coupling_eV_per_u½Å": 0.0006, "coupling_taken_at": "Sr_Hf–Y_Hf(-1)", "Sommerfeld_factor_at_300_K": 30.0, "coefficient_at_300_K_cm³_per_s": 2.3e-12, "cross_section_cm²": {"150 K": 7.5e-21, "450 K": 1.8e-18}, "its_activation_energy_near_300_K_eV": 0.12}}, "agreement_between_methods": {"the_level_lies": {"in the gap's lower half": "HSE06, DD-r²SCAN, HISS and r²SCAN"}, "the_lower_barrier_on_the_curves_is": {"the electron's": "HSE06, DD-r²SCAN, HISS and r²SCAN"}, "the_electron's_capture_is": {"inverted": "HSE06, DD-r²SCAN and r²SCAN", "not inverted": "HISS"}, "the_hole's_capture_is": {"not inverted": "HSE06, DD-r²SCAN, HISS and r²SCAN"}, "range_of_λ_among_the_hybrids_as_percent_of_its_mean": 17}, "atoms_in_HSE06": {"orbital_that_takes_the_carrier": "By Löwdin's projections at x = 0.4 and one k-point, which can make like atoms differ, it has 43% on O1 (mostly p) and 43% on O2 (mostly p), and 2% on the half of the atoms that is furthest from the defect.", "bonds_and_near_distances_that_change_most_Å_from_-1_to_-2": ["O1–O2 1.461 → 2.088", "O1–Sr1 2.742 → 2.367", "Hf1–O2 2.655 → 2.409", "O1–Hf3 2.849 → 3.066", "O2–Hf4 2.340 → 2.181", "Hf1–O11 2.003 → 2.109"], "columns": "atom | place at x = 0, in Å from the defect's middle | move to x = 1, in Å | moments at x = 0 and 1, in μB | Bader charges likewise", "nearest_atoms": ["O1 | 1.63 -0.13 -0.28 | -0.43 -0.21 -0.22 | 0.00 0.54 | -0.76 -1.02", "Sr1 | -0.83 -1.19 -0.90 | -0.12 -0.08 0.02 | 0.00 0.03 | 1.61 1.59", "Y1 | -1.48 1.62 1.76 | 0.00 0.00 0.00 | 0.00 0.00 | 2.25 2.25", "O2 | 2.92 0.00 0.39 | 0.12 0.13 -0.02 | 0.00 0.37 | -0.76 -1.18", "Hf1 | 1.89 1.50 -1.54 | 0.03 -0.15 0.17 | 0.00 0.00 | 2.74 2.75", "Hf2 | 1.42 -1.09 1.61 | 0.03 0.07 -0.13 | 0.00 0.00 | 2.71 2.73", "O3 | -0.28 3.25 1.00 | 0.00 0.01 0.01 | 0.00 0.00 | -1.37 -1.37", "O4 | -2.31 0.23 0.31 | -0.03 0.01 0.02 | 0.00 0.00 | -1.41 -1.40", "O5 | 0.38 0.53 2.08 | 0.01 0.03 -0.02 | 0.00 0.00 | -1.37 -1.38", "O6 | 0.20 -3.07 -1.61 | -0.03 -0.04 0.01 | 0.00 0.00 | -1.35 -1.35", "O7 | -0.71 2.31 3.78 | 0.00 0.00 0.00 | 0.00 0.00 | -1.37 -1.37", "O8 | -3.12 2.81 2.81 | 0.00 0.01 0.00 | 0.00 0.00 | -1.42 -1.42", "O9 | -1.83 0.24 -2.43 | 0.01 0.00 0.00 | 0.00 0.00 | -1.40 -1.40", "O10 | -2.62 0.01 2.99 | -0.01 0.01 0.01 | 0.00 0.00 | -1.41 -1.41", "Hf3 | 4.07 -1.46 -0.89 | -0.03 0.05 0.03 | 0.00 0.00 | 2.76 2.77", "Hf4 | 3.64 1.70 1.82 | 0.00 -0.03 -0.03 | 0.00 0.02 | 2.76 2.76", "O11 | 2.99 2.84 -2.54 | -0.03 -0.05 0.04 | 0.00 0.00 | -1.40 -1.41"]}, "curves_in_HSE06": {"columns": "x | Q in u½Å | the cell's energy in eV above its own minimum, of Sr_Hf–Y_Hf(-1) | of Sr_Hf–Y_Hf(-2). Brackets mark a point that the curve leaves out, as one charge's electrons are changing their state there or before it, and a dash one that wasn't obtained.", "points": ["-0.53 | -2.67 | 2.651 | –", "-0.42 | -2.09 | 1.444 | –", "-0.29 | -1.48 | 0.635 | –", "-0.18 | -0.92 | 0.219 | (4.961)", "0.00 | 0.00 | 0.000 | 4.005", "0.20 | 1.00 | 0.184 | 2.419", "0.40 | 2.00 | 0.611 | 1.241", "0.60 | 3.00 | 1.113 | 0.503", "0.80 | 4.00 | 1.517 | 0.116", "1.00 | 5.00 | (1.740) | 0.000", "1.22 | 6.08 | (1.858) | 0.115", "1.50 | 7.50 | (2.029) | 0.562", "1.82 | 9.09 | – | 1.387", "2.14 | 10.68 | – | 2.757"]}, "host_crystal": {"primitive_cell_Å": ["5.1136 0.0000 -0.0068", "0.0000 5.1816 0.0000", "-0.8647 0.0000 5.2237"], "supercell_matrix": [[-1, 2, -1], [1, 2, 1], [2, -1, -1]], "nearest_image_Å": 12.4, "means_over_directions_in_r²SCAN": {"optical_permittivity": 4.55, "static_permittivity": 17.6, "mean_longitudinal_optical_phonon_meV": 83}, "masses_of_one_band_and_valley_in_HSE06": {"electron": {"density_of_states": 1.6, "harmonic_mean": 1.3}, "hole": {"density_of_states": 3.1, "harmonic_mean": 2.7}}}, "notes_on_the_results": {"notes_with_values_in_HSE06_unless_they_name_another_method": ["This Sr_Hf–Y_Hf(-1) lies 0.75 eV above the lowest that was found at that charge, and so is metastable. The level between the two charges' lowest states is at 2.07 eV from the valence band's edge.", "At the other charge's structure Sr_Hf–Y_Hf(-1) has a lower electronic state than the one whose values are given: by 0.79 eV in HSE06 (net spin 2 μB), 0.99 eV in HISS (net spin 2 μB) and 0.46 eV in r²SCAN (net spin 2 μB).", "Sr_Hf–Y_Hf(-2) is never the lowest charge (a negative U), by at least 0.44 eV: -1 and -3 are equal at 1.63 eV from the valence band's edge.", "In the search for starts this pair at -2 lay above its separated parts at every Fermi level, so there it isn't bound, and would last only while they can't move.", "In HSE06 the relaxation energy of Sr_Hf–Y_Hf(-1) is from a calculated point that the curves leave out, where the carrier has partly spread. The extended curve passes above it, at 2.24 eV, since the spreading lowers that point and the extension can overshoot.", "In r²SCAN the relaxation energy of Sr_Hf–Y_Hf(-1) is from a calculated point that the curves leave out, where the carrier has partly spread. The extended curve passes above it, at 0.94 eV, since the spreading lowers that point and the extension can overshoot, so the hole's barrier is rough."]}, "run_times": ["HSE06 relaxation and search for lower electronic states in our DFT code, 4 runs (144 atoms): 31 to 42 s each on one H100.", "HSE06 in our DFT code: both charges' relaxations, the points of both curves, and the searches for lower electronic states (144 atoms): 269 s on one H100.", "HSE06 relaxation of the perfect supercell, and band edges in the primitive cell, in our DFT code (144 atoms): 19 s on one H200.", "HSE06 electron–phonon couplings with the band edges in our DFT code (144 atoms): 75 s on one H100.", "DD-r²SCAN in our DFT code: both charges' relaxations, the points of both curves, and the searches for lower electronic states (144 atoms): 361 s on one H100.", "DD-r²SCAN relaxation of the perfect supercell, and band edges in the primitive cell, in our DFT code (144 atoms): 17 s on one H200.", "HISS in our DFT code: both charges' relaxations, the points of both curves, and the searches for lower electronic states (144 atoms): 351 s on one H100.", "HISS relaxation of the perfect supercell, and band edges in the primitive cell, in our DFT code (144 atoms): 49 s on one H200.", "r²SCAN in our DFT code: both charges' relaxations, the points of both curves, and the searches for lower electronic states (144 atoms): 1,305 s on 32 vCPUs (Intel Xeon 6975P-C).", "r²SCAN relaxation of the perfect supercell, and band edges in the primitive cell, in our DFT code (144 atoms): 20 s on 32 vCPUs (AMD EPYC)."]}